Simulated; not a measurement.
{"formula": "Cu2MoO4", "space_group": "Fddd", "property": "point defect", "of": {"defect": "interstitial H"}, "method": {"name": "r²SCAN supercell at one k-point, searched from several starting structures in PBEsol, corrected for its size, and set against HSE06's band edges", "program": "VASP 6.6.1, with our DFT code for the band edges and the permittivity, and pydefect 0.10.1 for the correction", "known_error": "Hydrogen's levels were 0.07 eV from measured ones on average in eight semiconductors; formation energies were 0.5 eV off for Schottky and Frenkel pairs, nearly all in halides, and a like calculation of neutral oxygen vacancies was 0.8 eV off."}, "notes": ["Charges from +1 to −1 were calculated, in a supercell of 70 atoms whose images lie 9.9 Å apart. There, at one mean-value k-point, away from Γ, VASP relaxed eleven defect structures with PBEsol, and then, with r²SCAN, the best at each charge that the defect held. A relaxation stops, often at its first step in the second functional, once it is predicted to gain under 4 meV more in the first or 8 meV in the second, and that gain is counted. One that runs out of steps may have up to 50 meV left. The size correction (after Kumagai and Oba) uses a static permittivity of 7.4 to 9.7 by axis.", "The remaining notes are on the crystal's structure and ground state.", "r²SCAN binds monovalent Cu in oxides too weakly against divalent Cu and the metal, by about 0.1 eV for each Cu atom in our test against measurement. So it makes Cu₂O unstable against CuO and Cu, though the real one is stable.", "r²SCAN puts Cu's and Ag's filled d levels too high, so such a compound's gap is typically 0.8 to 1.5 eV too narrow, and can close."], "caution": "Some of these results are doubtful; see the notes after them.", "values": {"host_band_gap_eV": 2.54, "stable_charges": [1, 0, -1], "transition_levels": [{"charges": "+1/0", "above_valence_band_eV": 1.08, "below_conduction_band_eV": 1.46}, {"charges": "0/-1", "above_valence_band_eV": 1.14, "below_conduction_band_eV": 1.4}], "formation_energy_with_fermi_level_at_valence_band_top_eV": {"+1": 0.45, "0": 1.52, "-1": 2.66}, "formation_energy_with_fermi_level_in_mid_gap_eV": 1.39, "growth_for_these_energies": {"favours_the_defect": "most", "chemical_potentials_from_elements_at_0_K_eV": {"H": -0.78}, "in_equilibrium_with": ["the phases into which the crystal would decompose, in its place", "elemental Cu", "solid CuMoO₄ from the Materials Project", "solid Mo₄O₁₁ from OQMD", "solid Cu₃Mo₂O₈(OH)₂ from the Materials Project"]}, "unpaired_electrons": {"+1": 0, "0": 1, "-1": 0}, "capture_of_a_carrier": {"charge_before": 0, "captures": "electron", "zero_phonon_line_eV": 1.4, "relaxation_energy_eV": 0.45, "mean_phonon_energy_meV": 42, "huang_rhys_factor": null, "classical_barrier_to_nonradiative_capture_eV": 0.51, "emission_peak_if_radiative_eV": 0.95, "emission_width_at_300_K_eV": 0.39}}, "structure": {"origin_choice": 2, "cell": {"a": 8.917, "b": 9.26, "c": 9.949}, "sites": [["Cu", "16g", 0.125, 0.125, 0.4927], ["Mo", "8a", 0.125, 0.125, 0.125], ["O", "32h", -0.0133, 0.267, 0.4833]], "relaxed_in": "r²SCAN", "starting_structure": "a calculated one from the Open Quantum Materials Database"}, "ground_state": {"method": "r²SCAN", "program": "our DFT code", "energy_above_hull_meV_per_atom": 52, "magnetic_order": "none"}, "notes_on_the_results": {"notes": ["Aligned by the mean electrostatic potential, HSE06's valence-band top lies 0.66 eV below r²SCAN's, and its conduction-band bottom 0.26 eV above r²SCAN's, whose gap is 1.62 eV with the supercell's settings. Unless it is said below, a deep level stays put while those edges move, so its depth changes by that edge's shift.", "At a charge of +1, it has 1 O at 1.06 Å. At a charge of 0, with one unpaired electron and 67% of the atoms' spin on three Cu, it has 3 Cu at 1.65 to 1.78 Å. At a charge of −1, it has 3 Cu at 1.60 to 1.86 Å, and one O atom has moved 0.9 Å away from it.", "These energies put the crystal 52 meV per atom above its competing phases of other formulas, so it is taken as level with them, which narrows the chemical potentials' range or fixes them. From H₂ gas at 1000 K and 1 bar, whatever else that would form, H⁺ costs 0.38 eV with the Fermi level at the valence-band top.", "At a charge of 0 the defect can capture an electron from the conduction-band bottom, which frees 1.40 eV. The atoms then move, by 5.5 amu^½ Å in mass-weighted distance, and give 0.45 eV to phonons, so the emission peaks at 0.95 eV. Of that relaxation, 0.11 eV is the correction for the cell's size, mostly for the ions' polarisation beyond it. The motion and its forces are only those within the cell. By the forces that set off that motion, the phonons' mean energy is 42 meV, and so the Huang–Rhys factor is 11. That makes the band 0.32 eV wide at half its height in the cold, and 0.39 eV at 300 K. The two states' parabolas cross 0.51 eV up, which is the classical barrier to capture without light. Any error in HSE06's gap passes into these energies. Stiff modes rule the phonons' mean energy, and far softer ones the atoms' motion, so that Huang–Rhys factor can't be trusted. The electron is taken from its band's edge, though by this method it first traps itself in this crystal, by 0.21 eV, which would lower the zero-phonon line by as much. In our tests in GaN, this method's emission peaks were 0.15 to 0.9 eV too low.", "At a charge of −1 at least one starting structure didn't settle, or rearranged the whole cell, and is left out.", "H₂ and O₂ are taken as no richer than at 1000 K and 1 bar, and all else is at 0 K. Steam and hydrogen's other gaseous compounds are counted only as solids at 0 K, so in a crystal that hydrogen reduces easily the true formation energy is higher. No growth is in equilibrium with so unstable a crystal. Its own atoms' chemical potentials are on average 0.05 eV higher than those that are used, and one element's may be many times that, which would shift the formation energies, but not the levels.", "The charge 0 is stable by only 0.03 eV, which is within this method's error, so it may not be stable at all. Only its likeliest places were calculated, so a lower one may have been missed. Only the nearest neighbours are listed, so longer bonds may be left out. In such a compound of Mo, HSE06's gap may be too wide as well as too narrow, and the levels' depths err with it. The edges' error also passes into the formation energies of charged states, and of those with a shallow or localised carrier.", "The remaining notes are on the crystal's structure and ground state.", "The crystal's relaxation moved far from the starting structure."]}, "run_times": {"this_property": ["Our DFT code, r²SCAN single point (14 atoms, 4×4×4 k-mesh): 17 s on 4 vCPUs (Intel Xeon Platinum 8259CL).", "Our DFT code, HSE06 single point with band energies (14 atoms, 4×4×4 k-mesh, bands at 2 k-points): 68 s on 16 vCPUs (AMD EPYC).", "Our DFT code, r²SCAN single point with band energies (14 atoms, 5×5×5 k-mesh, bands at 4 k-points): 36 s on 4 vCPUs (AMD EPYC 7R43).", "Our DFT code, r²SCAN DFPT Γ-point phonons, permittivity and Born charges with their ground state (14 atoms, 75 k-points, further k-points of its own for the field's response): 2.5 min on 4 vCPUs (Intel Xeon 6975P-C).", "pydefect, finite-size charge corrections, 19 runs: 2 to 3 s each on 4 vCPUs, summing to 42 s.", "Its runs, timed or not, include those on the perfect crystal, and any on an element, but not those behind its hull of competing phases."]}}